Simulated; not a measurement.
{"step": "Ir(cod)(Cp)* + O* → Ir(cyclo[CCH2CH2CHCHCH2CH2CH])(Cp)* + OH*", "abbreviations": {"cod": "1,5-cyclooctadiene, C8H12", "Cp": "cyclopentadienyl, C5H5"}, "face": "Ir(100)", "about": "Part of a network of reactions for the thermal atomic layer deposition of Ir on itself. The slab was cut from the crystal at rev-vdW-DF2's lattice (a = 3.859 Å), and is 7.7 Å thick, with its lowest 60% of atoms held. In rev-vdW-DF2 its surface energy is 22% above that of the lowest face that was tried, (111). In rev-vdW-DF2's tests of this slab with Cl, CO and an adatom, a finer k-mesh than the energies' moved an energy of adsorption by up to 0.009 eV (0.5%), a wider cell (where the site was the same) by 0.02 eV (0.9%), and more held layers by 0.06 eV (3.3%), where the percentages are of those energies' mean size. This face is as it was cut. A real clean Ir(100) takes on a denser, nearly hexagonal top layer, which many adsorbates undo, and which wasn't calculated.", "method": "Plane-wave PAW DFT in our DFT code. rev-vdW-DF2 made the structures and vibrations, from starts that learned potentials proposed, and r²SCAN+rVV10, optB88-vdW and RPBE are single points on those structures. optB88-vdW is close kin to rev-vdW-DF2, so their agreement shows little, and RPBE has no dispersion, so it binds large fragments too weakly. A star marks what is adsorbed. Each fragment is alone in its cell on a clean face, where a film that grows is crowded and rough. Energies are electronic, with no zero-point energy unless they say so. The slab is Ir125, with its lowest 75 atoms held, in a cell of 1.86 nm² by 30 Å, with a dipole correction. Its k-mesh is 2×2 shifted for structures and 3×3 shifted for energies, which are extrapolated from a Gaussian smearing of 0.2 eV. Each energy had a search for lower electronic states. rev-vdW-DF2's also tested for a magnet, and the other methods have spin only where it found one. Wavenumbers are with the slab held still, so by the reduced mass the stretch of a bond to one of its atoms is too low, by up to about half where that atom is much the lighter. Reactants and products are each at their lowest found, and apart, from runs that aren't among those timed here. For a metal complex that any cycle doses, a whole silane, H2, O2, O3 and N2O, that is only among the forms in which it lands from the gas. Atoms count as bonded within 1.22 times the sum of their covalent radii plus 0.1 Å, and hollows of different stacking aren't told apart.", "search": "The learned potential PET-MAD began 18 scans and 40 guesses with the bonds half made, and refined the lowest, which it also tried at 24 other places. Another learned potential climbed from 32 copies of the lowest tops. DFT tried 3 of the lowest paths, and a lower one may exist. Moves between sites and conformers are taken to be faster than the step. One calculator jumped between all these structures, which is the likely cause of any warning on its trajectory's energy.", "known_errors": ["Against 15 barriers of small molecules on Ru, Rh, Ir and NiAl, derived from measurements (three are those of functionals that match molecular beams, one of them RPBE), the mean absolute error was 0.41 eV (46% of the mean size) in rev-vdW-DF2, 0.50 (55%) in r²SCAN+rVV10, 0.35 (39%) in optB88-vdW and 0.16 (18%) in RPBE. On average rev-vdW-DF2 put the 7 from the gas 0.56 eV (77%) too low, the 5 splittings on the surface 0.29 eV (31%) too low and the 3 recombinations 0.28 eV (22%) too high. In rev-vdW-DF2, 29 differences between them of over 0.2 eV (0.87 on average) were 58% off, and 86% had the right sign. So rev-vdW-DF2 missed our pass mark (0.2 eV and 25%, with differences under 50% off and 85% right in sign). RPBE met it. Trends between faces are barely tested. No measured case had a halogen, a precursor or a large ligand, or was on Mo or a silicide.", "In all 26 whole reactions that were checked against tabulated enthalpies (of metal halides, carbonyls and RuO₄), all four methods put the way from the gaseous precursor to the film too far uphill, by a mean 1.6 to 1.9 eV a molecule (47% to 57% of the mean size). Their spread doesn't show this error, and how it's shared among the steps is unknown.", "A random 162 steps were searched again on PET-MAD alone, about three times as hard and from another seed. In rev-vdW-DF2 its top was over 0.1 eV lower (about 14% of a typical barrier) in 24, and that much higher in 11. Only 10 of the lower ones were converged saddles that lead to the products, and those were at most 0.5 eV lower.", "As a test of the program alone, VASP made r²SCAN+rVV10 single points on the same structures for 1099 steps of smaller fragments without spin. Its barriers differed from our DFT code's by a mean 0.004 eV (0.6% of their mean size), and by at most 0.03."], "outcome": "The top is a saddle that was converged on DFT's forces, with a negative curvature along its mode. DFT relaxations from its two sides gave the structures before and after it. Those could stop at 0.05 eV/Å, so either may be a shelf and no true minimum.", "top_above_the_reactants_eV": {"r²SCAN+rVV10": 2.07, "optB88-vdW": 1.73, "RPBE": 1.99}, "reaction_energy_eV": {"rev-vdW-DF2": -3.37, "r²SCAN+rVV10": -3.71, "optB88-vdW": -3.23, "RPBE": -2.04, "range": "1.67 eV, 54% of their mean size (0.48 eV without RPBE)", "signs": "agree"}, "rates": {"about": "By transition-state theory, at kT/h over the highest in free energy of the top and the two sides, with no tunnelling, diffusion or count of equivalent paths. Where two fragments meet, a constant is per site, and is to be multiplied by both coverages. The adsorbate's atoms vibrate harmonically on a rigid slab, with imaginary modes and those under 50 cm⁻¹ raised to that, which understates the entropy of what is loosely bound.", "°C": [200, 300, 400], "forward": {"rev-vdW-DF2_zero_point_change_to_the_top_eV": -0.14, "rev-vdW-DF2_prefactor_over_the_top_at_300_°C_per_s": "4.3e+12", "log10_rate_constant_per_s": {"rev-vdW-DF2": [-6.1, -2.8, -0.5], "r²SCAN+rVV10": [-7.9, -4.3, -1.7], "optB88-vdW": [-4.4, -1.4, 0.7], "RPBE": [-7.1, -3.6, -1.2], "range": [3.5, 2.9, 2.4], "range_without_RPBE": [3.5, 2.9, 2.4]}}, "backward": {"rev-vdW-DF2_zero_point_change_to_the_top_eV": -0.14, "rev-vdW-DF2_prefactor_over_the_top_at_300_°C_per_s": "6.0e+14", "log10_rate_constant_per_s": {"rev-vdW-DF2": [-40.0, -30.3, -23.5], "r²SCAN+rVV10": [-45.3, -34.8, -27.3], "optB88-vdW": [-36.7, -27.6, -21.2], "RPBE": [-26.8, -19.4, -14.3], "range": [18.5, 15.4, 13.0], "range_without_RPBE": [8.6, 7.2, 6.1]}}}, "in_rev-vdW-DF2": {"apart": {"Ir(cod)(Cp)*": "C to 1 Ir (×5)", "O*": "O to 2 Ir", "Ir(cyclo[CCH2CH2CHCHCH2CH2CH])(Cp)*": "Ir to 4 Ir; C to 1 Ir (×5)", "OH*": "O to 2 Ir"}, "along_the_path": {"before": {"eV_against_the_top_on_the_structures_mesh": -0.63, "parting_C14–H15_Å": 1.09, "forming_H15–O32_Å": 2.02, "bonded": "H to 1 Ir; C to 1 Ir; O to 2 Ir"}, "top": {"eV_against_the_top_on_the_structures_mesh": 0.0, "parting_C14–H15_Å": 1.28, "forming_H15–O32_Å": 1.35, "bonded": "C to 1 Ir; O to 2 Ir"}, "after": {"eV_against_the_top_on_the_structures_mesh": -1.13, "parting_C14–H15_Å": 2.74, "forming_H15–O32_Å": 1.0, "bonded": "C to 1 Ir (×2); O to 2 Ir"}}, "at_the_top": {"bonds_to_the_slab_Å": {"C12–Ir(s)": [2.17], "O32–Ir(s)": [1.99, 2.0]}, "own_bonds_Å": {"Ir1–C2": 2.16, "Ir1–C4": 2.16, "C2–C4": 1.44, "C4–C6": 1.52, "C6–C9": 1.55, "C9–C12": 1.52, "Ir1–C14": 2.04, "C12–C14": 1.48, "C14–H15": 1.28, "C14–C16": 1.52, "C2–C19": 1.52, "C16–C19": 1.55, "Ir1–C22": 2.24, "Ir1–C24": 2.28, "C22–C24": 1.42, "Ir1–C26": 2.21, "C24–C26": 1.44, "Ir1–C28": 2.26, "C26–C28": 1.44, "Ir1–C30": 2.26, "C22–C30": 1.45, "C28–C30": 1.42}, "bader_charge_e": -0.29, "bader_charges_e": {"Ir1": 0.57, "C2": -0.1, "C4": -0.08, "C6": 0.04, "C9": 0.04, "C12": -0.1, "C14": -0.27, "C16": 0.03, "C19": 0.05, "C22": -0.11, "C24": -0.08, "C26": -0.07, "C28": -0.1, "C30": -0.08, "O32": -0.83}, "work_function_eV": {"clean": 5.81, "with_it": 4.42}, "d_band_centre_of_the_bonded_atoms_when_clean_eV": -2.03, "largest_move_of_a_slab_atom_Å": 0.13, "wavenumbers_cm-1": "982i 24 29 47 55 62 95 96 134 145 188 195 234 268 286 305 314 325 340 385 395 403 459 505 538 548 561 589 610 625 706 765 780 787 794 801 810 826 841 862 863 888 891 901 934 947 957 969 975 988 996 1004 1032 1034 1052 1067 1097 1097 1137 1143 1180 1185 1186 1236 1242 1257 1273 1282 1289 1296 1325 1334 1339 1346 1378 1394 1413 1421 1435 1444 2629 2807 2885 2913 2923 2963 2974 2977 2997 3019 3035 3065 3099 3136 3146 3158", "structure_Å": "Ir1 0.00 0.00 4.35; C2 -0.22 1.74 5.61; H3 0.11 1.51 6.62; C4 -1.52 1.25 5.23; H5 -2.02 0.63 5.99; C6 -2.50 1.92 4.27; H7 -3.52 1.67 4.59; H8 -2.41 3.02 4.34; C9 -2.35 1.52 2.79; H10 -2.44 0.43 2.67; H11 -3.20 1.98 2.22; C12 -1.02 2.02 2.24; H13 -1.02 3.13 2.32; C14 0.15 1.52 3.01; H15 0.95 0.79 2.33; C16 1.00 2.63 3.61; H17 2.03 2.28 3.76; H18 1.05 3.51 2.95; C19 0.36 2.99 4.97; H20 1.12 3.43 5.64; H21 -0.42 3.75 4.82; C22 0.79 -1.98 3.67; H23 1.56 -2.07 2.91; C24 -0.61 -1.99 3.43; H25 -1.10 -2.11 2.46; C26 -1.25 -1.79 4.70; H27 -2.33 -1.72 4.85; C28 -0.25 -1.77 5.74; H29 -0.43 -1.67 6.80; C30 1.02 -1.87 5.10; H31 1.99 -1.86 5.59; O32 1.97 0.61 1.47; Ir(s) -0.85 1.96 0.08; Ir(s) 1.90 -0.84 0.10; Ir(s) 1.93 2.04 0.07"}}, "notes": ["Ir(cod)(Cp)* is taken as it lands from the gas, with no full bond from its Ir to the slab. A form with one may be much lower, and may be the one in which it lands on another face.", "Whatever has over nine atoms other than H is in a wider cell than the rest. Each energy is taken against its own cell's clean slab."], "doubts": ["Some of these results are doubtful; see the notes after them."], "notes_on_the_results": {"doubts": ["Ir(cyclo[CCH2CH2CHCHCH2CH2CH])(Cp)* has a ring that lies on the slab, and holds its Ir by only one carbon, so it's well on the way to splitting."]}, "run_times": ["a search for a fragment's poses with the learned potential PET-MAD (156 atoms): 2,049 s on 16 vCPUs (Intel Xeon).", "a search for a step's saddles with the learned potential PET-MAD (157 atoms): 6,829 s on 16 vCPUs (Intel Xeon).", "rev-vdW-DF2 search for a saddle and its ends in our DFT code, with the learned potential PET-MAD choosing the steps, 2 runs (157 atoms): 4,471 to 8,426 s each on 16 vCPUs (AMD EPYC, Intel Xeon).", "rev-vdW-DF2 relaxation of a slab in our DFT code (125 atoms): 186 s on 16 vCPUs (Intel Xeon).", "a run of our DFT code that needed more memory, 2 runs (125 to 157 atoms): 231 to 503 s each on 16 vCPUs (AMD EPYC, Intel Xeon).", "rev-vdW-DF2 single point on a slab in our DFT code, with a search for lower electronic states, 2 runs (125 to 157 atoms): 714 to 959 s each on 32 vCPUs (AMD EPYC).", "r²SCAN+rVV10 single point on a slab in our DFT code, with a search for lower electronic states, 2 runs (125 to 157 atoms): 1,051 to 2,015 s each on 16 vCPUs (Intel Xeon).", "optB88-vdW single point on a slab in our DFT code, with a search for lower electronic states, 2 runs (125 to 157 atoms): 213 to 821 s each on 16 vCPUs (AMD EPYC, Intel Xeon).", "RPBE single point on a slab in our DFT code, with a search for lower electronic states, 2 runs (125 to 157 atoms): 152 to 191 s each on 16 vCPUs (AMD EPYC, Intel Xeon).", "rev-vdW-DF2 single point on a slab in our DFT code, with a search for lower electronic states (125 atoms): 294 s on 16 vCPUs (Intel Xeon).", "searches for saddles and their ends with a learned potential, and not DFT (157 atoms): 14 s on one shared H100.", "rev-vdW-DF2 force constants of an adsorbate by finite differences in our DFT code, 6 runs (157 atoms): 1,786 to 2,858 s each on 16 vCPUs (AMD EPYC, Intel Xeon)."]}